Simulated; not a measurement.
{"step": "cyclo[C(CH3)(O)CHCHCHCH]* → CH3C(O)CHCHCHCH*", "face": "Rh(211)", "about": "Part of a network of reactions for the thermal atomic layer deposition of Rh on itself. The slab was cut from the crystal at rev-vdW-DF2's lattice (a = 3.811 Å), and is 8.4 Å thick, with its lowest 50% of atoms held. It has (111) terraces three atoms wide, between (100) steps. In rev-vdW-DF2's tests of this slab with Cl, CO and an adatom, a finer k-mesh than the energies' moved an energy of adsorption by up to 0.02 eV (1.3%), a wider cell (where the site was the same) by 0.006 eV (0.4%), and more held layers by 0.03 eV (1.7%), where the percentages are of those energies' mean size. The clean slab has no moment in rev-vdW-DF2, but r²SCAN+rVV10 has a magnetic state that is 2 meV an atom lower, which isn't used.", "method": "Plane-wave PAW DFT in our DFT code. rev-vdW-DF2 made the structures and vibrations, from starts that learned potentials proposed, and r²SCAN+rVV10, optB88-vdW and RPBE are single points on those structures. optB88-vdW is close kin to rev-vdW-DF2, so their agreement shows little, and RPBE has no dispersion, so it binds large fragments too weakly. A star marks what is adsorbed. Each fragment is alone in its cell on a clean face, where a film that grows is crowded and rough. Energies are electronic, with no zero-point energy unless they say so. The slab is Rh72, with its lowest 36 atoms held, in a cell of 1.07 nm² by 25 Å, with a dipole correction. Its k-mesh is 2×2 shifted for structures and 3×3 for energies, which are extrapolated from a Gaussian smearing of 0.2 eV. Each energy had a search for lower electronic states. rev-vdW-DF2's also tested for a magnet, and the other methods have spin only where it found one. Wavenumbers are with the slab held still, so by the reduced mass the stretch of a bond to one of its atoms is too low, by up to about half where that atom is much the lighter. Reactants and products are each at their lowest found, and apart, from runs that aren't among those timed here. Atoms count as bonded within 1.22 times the sum of their covalent radii plus 0.1 Å, and hollows of different stacking aren't told apart.", "search": "The learned potential PET-MAD began 18 scans and 40 guesses with the bonds half made, and refined the lowest, which it also tried at 24 other places. Another learned potential climbed from 32 copies of the lowest tops. DFT tried 3 of the lowest paths, and a lower one may exist. Moves between sites and conformers are taken to be faster than the step. One calculator jumped between all these structures, which is the likely cause of any warning on its trajectory's energy.", "known_errors": ["Against 15 barriers of small molecules on Ru, Rh, Ir and NiAl, derived from measurements (three are those of functionals that match molecular beams, one of them RPBE), the mean absolute error was 0.41 eV (46% of the mean size) in rev-vdW-DF2, 0.50 (55%) in r²SCAN+rVV10, 0.35 (39%) in optB88-vdW and 0.16 (18%) in RPBE. On average rev-vdW-DF2 put the 7 from the gas 0.56 eV (77%) too low, the 5 splittings on the surface 0.29 eV (31%) too low and the 3 recombinations 0.28 eV (22%) too high. In rev-vdW-DF2, 29 differences between them of over 0.2 eV (0.87 on average) were 58% off, and 86% had the right sign. So rev-vdW-DF2 missed our pass mark (0.2 eV and 25%, with differences under 50% off and 85% right in sign). RPBE met it. Trends between faces are barely tested. No measured case had a halogen, a precursor or a large ligand, or was on Mo or a silicide.", "A random 162 steps were searched again on PET-MAD alone, about three times as hard and from another seed. In rev-vdW-DF2 its top was over 0.1 eV lower (about 14% of a typical barrier) in 24, and that much higher in 11. Only 10 of the lower ones were converged saddles that lead to the products, and those were at most 0.5 eV lower.", "As a test of the program alone, VASP made r²SCAN+rVV10 single points on the same structures for 1099 steps of smaller fragments without spin. Its barriers differed from our DFT code's by a mean 0.004 eV (0.6% of their mean size), and by at most 0.03."], "outcome": "The top is a saddle that was converged on DFT's forces, with a negative curvature along its mode. DFT relaxations from its two sides gave the structures before and after it. Those could stop at 0.05 eV/Å, so either may be a shelf and no true minimum.", "top_above_the_reactants_eV": {"rev-vdW-DF2": 0.8, "r²SCAN+rVV10": 0.77, "optB88-vdW": 0.85, "RPBE": 0.87, "range": "0.10 eV, 12% of their mean size (0.08 eV without RPBE)"}, "reaction_energy_eV": {"rev-vdW-DF2": -0.34, "r²SCAN+rVV10": -0.43, "optB88-vdW": -0.34, "RPBE": -0.33, "range": "0.10 eV, 28% of their mean size (0.09 eV without RPBE)", "signs": "agree"}, "rates": {"about": "By transition-state theory, at kT/h over the highest in free energy of the top and the two sides, with no tunnelling, diffusion or count of equivalent paths. Where two fragments meet, a constant is per site, and is to be multiplied by both coverages. The adsorbate's atoms vibrate harmonically on a rigid slab, with imaginary modes and those under 50 cm⁻¹ raised to that, which understates the entropy of what is loosely bound.", "°C": [200, 300, 400], "forward": {"rev-vdW-DF2_zero_point_change_to_the_top_eV": -0.07, "rev-vdW-DF2_prefactor_over_the_top_at_300_°C_per_s": "1.1e+13", "log10_rate_constant_per_s": {"rev-vdW-DF2": [5.2, 6.6, 7.6], "r²SCAN+rVV10": [5.5, 6.9, 7.9], "optB88-vdW": [4.7, 6.2, 7.3], "RPBE": [4.4, 6.0, 7.1], "range": [1.1, 0.9, 0.8], "range_without_RPBE": [0.8, 0.7, 0.6]}}, "backward": {"rev-vdW-DF2_zero_point_change_to_the_top_eV": -0.01, "rev-vdW-DF2_prefactor_over_the_top_at_300_°C_per_s": "2.6e+12", "log10_rate_constant_per_s": {"rev-vdW-DF2": [0.4, 2.5, 4.0], "r²SCAN+rVV10": [-0.3, 1.9, 3.5], "optB88-vdW": [-0.1, 2.1, 3.6], "RPBE": [-0.2, 2.0, 3.5], "range": [0.7, 0.6, 0.5], "range_without_RPBE": [0.7, 0.6, 0.5]}}}, "in_rev-vdW-DF2": {"apart": {"cyclo[C(CH3)(O)CHCHCHCH]*": "O to 2 Rh; C to 1 Rh (×4)", "CH3C(O)CHCHCHCH*": "C to 2 Rh; C to 1 Rh (×4); O to 1 Rh"}, "along_the_path": {"before": {"eV_against_the_top_on_the_structures_mesh": -0.82, "parting_C5–C7_Å": 1.54, "bonded": "O to 2 Rh; C to 1 Rh (×4)"}, "top": {"eV_against_the_top_on_the_structures_mesh": 0.0, "parting_C5–C7_Å": 2.0, "bonded": "C to 1 Rh (×4); O to 2 Rh; C to 2 Rh"}, "after": {"eV_against_the_top_on_the_structures_mesh": -0.72, "parting_C5–C7_Å": 2.7, "bonded": "C to 1 Rh (×4); O to 1 Rh; C to 3 Rh; H to 1 Rh"}}, "at_the_top": {"bonds_to_the_slab_Å": {"C5–Rh(s)": [2.39], "O6–Rh(s)": [2.13, 2.16], "C7–Rh(s)": [2.15, 2.21], "C9–Rh(s)": [2.12], "C11–Rh(s)": [2.22], "C13–Rh(s)": [2.15]}, "own_bonds_Å": {"C1–C5": 1.52, "C5–O6": 1.36, "C7–C9": 1.45, "C9–C11": 1.47, "C5–C13": 1.5, "C11–C13": 1.42}, "bader_charge_e": -0.55, "bader_charges_e": {"C1": 0.04, "C5": 0.57, "O6": -0.99, "C7": -0.27, "C9": -0.06, "C11": -0.07, "C13": -0.09}, "work_function_eV": {"clean": 5.15, "with_it": 4.27}, "d_band_centre_of_the_bonded_atoms_when_clean_eV": -1.73, "largest_move_of_a_slab_atom_Å": 0.21, "wavenumbers_cm-1": "343i 120 126 133 207 251 257 283 348 401 439 486 514 563 572 715 773 779 818 866 902 932 940 1003 1021 1053 1097 1129 1178 1285 1311 1343 1385 1422 1429 2913 2939 3011 3025 3030 3044 3046", "structure_Å": "C1 0.00 0.00 3.56; H2 -0.17 -1.03 3.89; H3 1.04 0.29 3.75; H4 -0.66 0.68 4.13; C5 -0.34 0.17 2.09; O6 -0.05 1.43 1.66; C7 0.78 -1.33 1.39; H8 1.65 -1.50 2.04; C9 -0.26 -2.33 1.35; H10 -0.11 -3.33 1.77; C11 -1.62 -1.77 1.32; H12 -2.49 -2.42 1.39; C13 -1.65 -0.39 1.61; H14 -2.56 0.11 1.98; Rh(s) 0.94 0.36 0.07; Rh(s) -1.25 2.12 0.03; Rh(s) 0.53 -2.24 -0.61; Rh(s) -1.64 -0.53 -0.53"}}, "run_times": ["a search for a fragment's poses with the learned potential PET-MAD (86 atoms): 508 s on 16 vCPUs (AMD EPYC).", "a search for a step's saddles with the learned potential PET-MAD (86 atoms): 1,526 s on 16 vCPUs (Intel Xeon).", "rev-vdW-DF2 search for a saddle and its ends in our DFT code, with the learned potential PET-MAD choosing the steps (86 atoms): 1,139 s on 16 vCPUs (AMD EPYC).", "rev-vdW-DF2 relaxation of a slab in our DFT code (72 atoms): 34 s on 16 vCPUs (AMD EPYC).", "rev-vdW-DF2 single point on a slab in our DFT code, with a search for lower electronic states, 3 runs (72 to 86 atoms): 25 to 363 s each on 16 vCPUs (AMD EPYC).", "r²SCAN+rVV10 single point on a slab in our DFT code, with a search for lower electronic states, 2 runs (72 to 86 atoms): 122 to 247 s each on 16 vCPUs (AMD EPYC, Intel Xeon).", "optB88-vdW single point on a slab in our DFT code, with a search for lower electronic states, 2 runs (72 to 86 atoms): 38 to 62 s each on 16 vCPUs (AMD EPYC).", "RPBE single point on a slab in our DFT code, with a search for lower electronic states, 2 runs (72 to 86 atoms): 29 to 101 s each on 16 vCPUs (AMD EPYC, Intel Xeon).", "searches for saddles and their ends with a learned potential, and not DFT (86 atoms): 19 s on one shared H100.", "rev-vdW-DF2 force constants of an adsorbate by finite differences in our DFT code, 3 runs (86 atoms): 484 to 1,460 s each on 16 vCPUs (AMD EPYC, Intel Xeon)."]}